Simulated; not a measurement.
{"formula": "CsCdAuS2", "space_group": "Cmme", "property": "relaxed structure and ground state", "method": {"name": "optB88-vdW", "program": "VASP 6.6.1", "in_general": "The crystal is relaxed with density functional theory in VASP, a plane-wave PAW code, using optB88-vdW, a nonlocal van der Waals functional, with spin. DFT starts from a learned potential's guess (PET-MAD or PET-OMat) where that lies near the starting structure, and from the starting structure too where the guess goes far. A few collinear magnetic orders are tried wherever a moment survives, and the relaxation keeps the starting symmetry unless such an order lowers it. All this is at 0 K, for perfectly ordered crystals, without zero-point energy, spin–orbit coupling or a Hubbard U. VASP gives the energies, forces and stresses, and our own optimiser moves the atoms and the cell, with the stress corrected for the finite cutoff."}, "values": {"volume_Å3_per_atom": 28.42, "density_g_per_cm3": 5.92, "formation_energy_eV_per_atom": -0.822, "band_gap_eV": 2.08, "least_direct_gap_eV": 2.33, "magnetic_order": "none"}, "structure": {"cell": {"a": 6.63, "b": 13.89, "c": 6.173}, "sites": [["Cs", "4g", 0, 0.25, 0.2703], ["Cd", "4a", 0.25, 0, 0], ["Au", "4d", 0, 0, 0.5], ["S", "8m", 0, 0.1105, 0.7879]], "relaxed_in": "optB88-vdW", "starting_structure": "a measured one from the Crystallography Open Database", "before_relaxation": {"space_group": "Cmme", "cell": {"a": 6.583, "b": 14.055, "c": 6.037}, "sites": [["Cs", "4g", 0, 0.25, 0.2719], ["Cd", "4a", 0.25, 0, 0], ["Au", "4d", 0, 0, 0.5], ["S", "8m", 0, 0.1087, 0.7881]]}}, "measured": ["Measured at an unlisted temperature: a = 6.583 Å, b = 14.055 Å and c = 6.037 Å (Chemistry - A European Journal, 1998; COD 1510375). The relaxed volume is 1.8% larger. In the measured cell, the relaxed fractional coordinates put every atom within 0.03 Å of its measured place."], "notes_on_the_results": {"notes": ["Relaxed CsCdAuS₂: space group Cmme, 10 atoms in the primitive cell, 28.42 Å³ per atom, 5.92 g/cm³", "Neighbours: Cs has 8 S (2 at 3.55, 2 at 3.74 and 4 at 3.86 Å) and 2 Au at 3.75 Å [CsS₈ cube]. Cd has 4 S at 2.61 Å [CdS₄ tetrahedron, angles 101 to 120°]. Au has 2 S at 2.35 Å (180° apart). S has 1 Au at 2.35 Å, 2 Cd at 2.61 Å and 4 Cs (1 at 3.55, 1 at 3.74 and 2 at 3.86 Å). The shortest Cd–Cd distance is 3.31 Å, Au–Au 3.31 Å and Cd–Au 3.50 Å.", "Formation energy: −0.822 eV per atom, from bcc Cs (space group Im-3m), hcp Cd (space group P6_3/mmc), fcc Au (space group Fm-3m) and orthorhombic S₈ (space group Fddd).", "Magnetism: no moments survive from a start with parallel spins.", "Band gap (optB88-vdW): 2.08 eV, indirect, from the zone-boundary point k = (0, 0, 0.5) to Γ. The least direct gap is 2.33 eV, at Γ. Here k is in the reciprocal axes of the conventional cell."]}, "run_times": {"this_calculation": ["VASP, optB88-vdW single point, 2 runs (10 atoms): 79 s (16 k-points, spin-polarised, light settings) and 85 s (96 k-points) on 16 vCPUs.", "The learned potential PET-OMat, finite-difference Hessian to precondition DFT's relaxation (10 atoms): 8 s on 4 vCPUs (Intel Xeon).", "VASP, optB88-vdW relaxation (10 atoms, 16 k-points, 4 steps): 2.3 min on 16 vCPUs (Intel Xeon).", "VASP, optB88-vdW single point with band energies (10 atoms, 36 k-points, bands at 96 k-points): 3.0 min on 16 vCPUs (Intel Xeon).", "Together these used 2.2 vCPU-hours."]}}